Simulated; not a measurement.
{"formula": "Ce4C2Br5", "space_group": "Immm", "property": "orbital make-up of the electronic states", "method": {"name": "r²SCAN+rVV10, with Löwdin's projections of the states", "program": "our DFT code", "known_error": "In our tests on 61 crystals, our DFT code and VASP agreed within 0.05 eV on a centre and 1 point on a share nine times in ten, but another choice of orbitals often changes a share by 10 to 60% of itself, and typically moves a centre by 0.1 eV, or by 0.3 for an early metal's d and 0.7 for a metal's p."}, "notes": ["Our DFT code projects the states on free atoms' orbitals, made orthogonal by Löwdin's method, and our own script averages over energy, so counts and shares are approximate.", "The remaining notes are on the crystal's structure and ground state.", "r²SCAN leaves the 4f electron of trivalent Ce at the Fermi level, which can make an insulator a metal. A partly filled 4f shell has several states in r²SCAN, and a calculation can end in one that is up to 0.1 eV per atom above the lowest.", "Without a U, r²SCAN+rVV10 can turn an insulating oxide or halide with moments into a metal.", "r²SCAN+rVV10 can give a metal moments that are too large, or that the real one lacks, and can choose the wrong order."], "caution": "The crystal's structure or ground state is in some doubt; see the notes after the results.", "values": {"filled_shells": null, "shares_at_the_fermi_level_percent": null}, "structure": {"cell": {"a": 3.927, "b": 8.184, "c": 17.933}, "sites": [["Ce", "4g", 0, 0.2972, 0], ["Ce", "4i", 0, 0, 0.3327], ["C", "4i", 0, 0, 0.4603], ["Br", "2b", 0, 0.5, 0.5], ["Br", "8l", 0, 0.2181, 0.1656]], "relaxed_in": "r²SCAN+rVV10", "starting_structure": "a calculated one from the Materials Project"}, "ground_state": {"method": "r²SCAN+rVV10", "program": "our DFT code", "energy_above_hull_meV_per_atom": 0, "magnetic_order": "ferromagnetic", "kind_of_order_is_decided_in_this_method": false}, "notes_on_the_results": {"notes": ["A run for this analysis departs from the ground state's: a moment differs by 1.93 μB. So one of the two isn't converged, or they are in different states. For that reason its figures, which follow, don't count as the crystal's values. Filled states per atom, of the shells that this analysis covers, with their centre, and in brackets their mean energies around the 10% and the 90% mark: Ce 5d, 1.8 electrons at −3.61 eV (−7.82 to −0.53); Ce 4f, 1.2 electrons at −0.56 eV (−2.54 to −0.27); C 2p, 3.0 electrons at −3.75 eV (−8.44 to −1.14); Br 4p, 5.3 electrons at −5.22 eV (−6.19 to −4.24). Energies are from the Fermi level, and states are counted down to −12 eV, or −17 for Ce 5d, C 2p and Br 4p. A shell may have gaps between its marks, and a little weight in a distant band can pull either one far out. The d shell of Ce is wide enough to take in part of its neighbours' states, so its count can be too high.", "A run for this analysis departs from the ground state's: a moment differs by 1.93 μB. So one of the two isn't converged, or they are in different states. For that reason its figures, which follow, don't count as the crystal's values. States at the Fermi level, per eV and per atom of each element: Ce 5d 0.284, Ce 4f 0.201, C 2p 0.013 and Br 4p 0.015. So the states there are 54% Ce 5d, 38% Ce 4f, 1% C 2p, 3% Br 4p and 4% in other orbitals. The d shell of Ce is wide enough to take in part of its neighbours' states, so its share can be too high. All the states, of both spins, per eV and atom: 0.192 at the Fermi level. Below it they average 0.325 over 0.3 eV and 0.474 over 1.5 eV, and above it 0.294 and 2.317. Within 1.5 eV of the Fermi level, and averaged over about 0.1 eV, that density is highest (5.65) at +1.45 eV. It is lowest (0.17) at −0.05 eV.", "The remaining notes are on the crystal's structure and ground state.", "One compound that might be among its lowest competing phases, Ce₁₂C₆Br₁₇ (structure by analogy, space group C2/c, with 70 atoms in its primitive cell), went uncalculated, so the energy above the hull may be too low.", "The magnetic order is undecided, since the lowest states are too close to rank with confidence."]}, "run_times": {"this_property": ["Our DFT code, r²SCAN+rVV10 single point with density of states, with its SCF unconverged, 2 runs (22 atoms, 720-point k-mesh for the density of states, spin-polarised): 13 min (120 k-points) and 55 min (336 k-points) on 16 vCPUs (AMD EPYC).", "Our DFT code, r²SCAN+rVV10 single point with density of states, 2 runs (22 atoms, 720-point k-mesh for the density of states, spin-polarised): 22 min (120 k-points) and 2.0 h (336 k-points) on 32 vCPUs.", "Together these used 96 vCPU-hours."]}}